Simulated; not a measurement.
{"formula": "Pt3Pb", "space_group": "Pm-3m", "property": "Bader charges", "method": {"name": "r²SCAN, with Bader's analysis of the density", "program": "our DFT code", "known_error": "In our tests on over 100 crystals, our DFT code's and VASP's mean charges of an element differed by 0.01 e in the median, and by about 0.3 e at most, in perchlorates, where our DFT code's match a calculation with all the electrons."}, "notes": ["A Bader charge is not an oxidation state: in a salt it's usually smaller, and in an alloy it also counts how the atoms share the space.", "Our own script averages the atoms' charges, and gives any maximum of the density on a bond between two like atoms of a non-metal or metalloid to those atoms.", "Electrons between the atoms, as in an electride, count as an atom's unless the density has a maximum there.", "The values leave out spin–orbit coupling."], "values": {"mean_charges_e": {"Pt": -0.32, "Pb": 0.97}, "mean_basin_volumes_Å3": {"Pt": 17.6, "Pb": 15.8}}, "structure": {"cell": {"a": 4.093}, "sites": [["Pt", "3c", 0, 0.5, 0.5], ["Pb", "1a", 0, 0, 0]], "relaxed_in": "r²SCAN", "starting_structure": "a measured one from the Crystallography Open Database"}, "ground_state": {"method": "r²SCAN", "program": "our DFT code", "energy_above_hull_meV_per_atom": 37, "magnetic_order": "none"}, "notes_on_the_results": {"notes": ["The remaining notes are on the crystal's structure and ground state.", "Spin–orbit coupling takes the ground state's density of states at the Fermi level from 0.29 to 0.36 per eV per atom."]}, "run_times": {"this_property": ["Our DFT code, r²SCAN single point with Bader charges (4 atoms, 3,456 k-points): 8 s on 4 vCPUs (AMD EPYC)."]}}